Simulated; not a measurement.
{"formula": "Tl2NiI2Cl2", "space_group": "Fmmm", "property": "Bader charges", "method": {"name": "r²SCAN+U+rVV10 (U = 2.4 eV on Ni), with Bader's analysis of the density", "program": "our DFT code", "known_error": "In our tests on over 100 crystals, our DFT code's and VASP's mean charges of an element differed by 0.01 e in the median, and by about 0.3 e at most, in perchlorates, where our DFT code's match a calculation with all the electrons."}, "notes": ["A Bader charge is not an oxidation state: in a salt it's usually smaller, and in an alloy it also counts how the atoms share the space.", "Our own script averages the atoms' charges, and gives any maximum of the density on a bond between two like atoms of a non-metal or metalloid to those atoms.", "The values leave out spin–orbit coupling.", "The remaining notes are on the crystal's structure and ground state.", "In our tests on five chlorides and bromides, the gap in r²SCAN with a U was up to 1.5 eV too narrow.", "With spin–orbit coupling a gap in r²SCAN+U+rVV10 is usually too narrow, so it needn't be nearer the real one than the gap without.", "r²SCAN+U+rVV10 can choose the wrong magnetic order, or give one to a crystal that really has none."], "values": {"mean_charges_e": {"Tl": 0.69, "Ni": 0.99, "I": -0.51, "Cl": -0.67}, "mean_basin_volumes_Å3": {"Tl": 30.8, "Ni": 16.9, "I": 46.9, "Cl": 29.6}}, "structure": {"cell": {"a": 8.362, "b": 9.547, "c": 11.622}, "sites": [["Tl", "8f", 0.25, 0.25, 0.25], ["Ni", "4a", 0, 0, 0], ["I", "8h", 0, 0.2853, 0], ["Cl", "8i", 0, 0, 0.1964]], "relaxed_in": "r²SCAN+U+rVV10 (U = 2.4 eV on Ni)", "starting_structure": "a calculated one from the Alexandria database"}, "ground_state": {"method": "r²SCAN+U+rVV10", "program": "our DFT code", "energy_above_hull_meV_per_atom": 167, "magnetic_order": "antiferromagnetic"}, "run_times": {"this_property": ["Our DFT code, r²SCAN+U+rVV10 single point with Bader charges (14 atoms, 96 k-points, spin-polarised): 52 s on 16 vCPUs (Intel Xeon)."]}}